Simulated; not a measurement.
{"subject": "Segregation of S to the coincidence interface of Rh(111) with Ti(0001)", "series": ["Guests at the coincidence interface of Rh(111) with Ti(0001), in which the guest changes", "S at the interfaces of Rh (fcc), in which the other material or the faces that meet changes"], "method": "Plane-wave PAW r²SCAN, at a cutoff of 450 eV, with no spin–orbit coupling, zero-point energy or entropy. The periodic cell has 148 sites and one guest for every 1.00 nm² of the interface, 10.7 Å from its images. Its size is fixed, and its second interface, whose atoms are held, is 13.2 Å away across the Rh. The learned potential PET-MAD proposed forms at the interface from 72 starts. r²SCAN relaxed 10 of those forms, mostly the likeliest to be lowest. The perfect crystal, in a cell of 108 sites, was searched likewise. The starts had the guest both on sites and in holes, and an atom that it replaces goes to the perfect crystal. A guest beside a vacancy wasn't tried, and a large one may lie lower there. Nor was it tried on the sites of the Ti or inside that, where it may lie lower. Relaxations ran to 0.015 eV/Å, looser than the program's default, on 4 k-points with a Gaussian smearing of 0.25 eV. Each energy is a single point on 25 k-points, at a smearing of 0.15 eV, with a search for lower electronic states, extrapolated to no smearing. In those the program solves a few k-points and interpolates to the rest, which isn't its default, and the search's trials take a coarser mesh. The other cells' meshes are about as dense. The other methods are such single points on r²SCAN's lowest structures, scaled to their own volume of Rh: PBEsol (360 eV, lengths × 0.9943) and RPBE (360 eV, lengths × 1.0142). Neighbours are an element's atoms up to 1.25 times as far as its nearest. A Bader charge is left out where the program warned that the basins are ill-defined. A segregation energy is a form's energy less that of the guest's lowest form in the perfect crystal, so a negative one means that the interface binds it. Whether the guest would dissolve or precipitate isn't tested.", "known_errors": "In our tests on 6 cases at interfaces, twice the area moved the lowest segregation energy by 0.04 eV on average (8% of the mean size, and at most 0.11 eV), and the change in the work of separation by 0.07 eV on average (8% of the mean size, and at most 0.18 eV). Harder searches on other potentials found a form over 0.05 eV lower, in the bulk or at the interface, in none of 20 random cases, and on the faces in 4 of 20. None of those tests had a compound wire or SiO2. ", "lab_check": "Too few measurements could be compared to pass or fail our segregation energies at interfaces. Against the only one, a loosely measured enthalpy at Al's interface with Al₂O₃, r²SCAN bound the guest too weakly, by 57% of the measured size.", "clean_interface": {"method": "r²SCAN", "surface_cells_of_wire_and_partner": [16, 13], "angle_between_their_shortest_lattice_vectors_deg": 13.9, "wire_strain_percent": 0, "partner_principal_strains_percent": [1.6, 1.6], "wire_thickness_A": 13.2, "partner_thickness_A": 9.0, "wire_atoms_in_a_full_layer": 16, "wire_atoms_added_at_the_interface": 0, "wires_outer_layers": [{"atoms": 16, "spacing_from_the_partners_first_layer_A": 2.08}], "pairs_across_the_interface": {"Rh-Ti": {"shortest_A": 2.28, "within_3.62_A": {"pairs_per_nm2": 54.0, "mean_A": 2.86}}}, "work_of_separation_J_m2": 5.47, "work_of_parting_one_layer_within_the_wire_J_m2": 3.25, "found_by": "learned potentials' searches over translations and the number of the wire's atoms, with the lowest forms relaxed in r²SCAN. The orientation and termination were chosen, and the interface was kept sharp."}, "in_the_perfect_crystal": [{"form": "in place of Rh", "r²SCAN": {"site_without_the_guest": {"neighbours": "12 Rh at a mean 2.69 Å", "Voronoi_volume_A3": 13.7}, "guest_off_that_site_A": 0.58, "guest_to_neighbours_A": {"Rh": [2.33, 2.33, 2.34, 2.34, 2.76, 2.76, 2.77, 2.77]}, "guest_Voronoi_volume_A3": 13.6, "largest_move_of_the_host_A": 0.03, "guest_Bader_charge_e": -0.33, "guest_Hirshfeld_moment_muB": 0.0}, "PBEsol": {"guest_Hirshfeld_moment_muB": 0.0}, "RPBE": {"guest_Hirshfeld_moment_muB": 0.0}}, {"form": "interstitial", "r²SCAN": {"nearest_site_of_the_clean_cell_A": 1.9, "guest_to_neighbours_A": {"Rh": [2.13, 2.13, 2.13, 2.13, 2.13, 2.13]}, "guest_Voronoi_volume_A3": 9.7, "largest_move_of_the_host_A": 0.23, "guest_Bader_charge_e": -0.2, "guest_Hirshfeld_moment_muB": 0.0, "above_the_lowest_eV": 0.86}}], "at_the_interface": [{"form": "in place of Rh, 1.1 Å from the plane", "such_places_per_nm2": 3.0, "r²SCAN": {"site_without_the_guest": {"neighbours": "1 Ti at a mean 2.28 Å and 9 Rh at a mean 2.69 Å", "Voronoi_volume_A3": 13.9}, "guest_off_that_site_A": 0.58, "guest_to_neighbours_A": {"Rh": [2.25, 2.25, 2.32, 2.56, 2.66, 2.7], "Ti": [2.28]}, "guest_Voronoi_volume_A3": 12.1, "largest_move_of_the_host_A": 0.58, "guest_Bader_charge_e": -0.56, "guest_Hirshfeld_moment_muB": 0.0, "segregation_energy_eV": -1.2}, "RPBE": {"guest_Hirshfeld_moment_muB": 0.0}}, {"form": "interstitial, 0.8 Å from the plane, towards the Ti", "such_places_per_nm2": 3.0, "r²SCAN": {"nearest_site_of_the_clean_cell_A": 1.42, "guest_to_neighbours_A": {"Ti": [2.22, 2.22, 2.43, 2.48, 2.48], "Rh": [2.38, 2.46, 2.72]}, "guest_Voronoi_volume_A3": 12.0, "largest_move_of_the_host_A": 0.81, "guest_Hirshfeld_moment_muB": 0.0, "segregation_energy_eV": -1.17}}, {"form": "in place of Rh, 1.6 Å from the plane", "such_places_per_nm2": 3.0, "r²SCAN": {"site_without_the_guest": {"neighbours": "1 Ti at a mean 2.34 Å and 9 Rh at a mean 2.71 Å", "Voronoi_volume_A3": 13.9}, "guest_off_that_site_A": 0.64, "guest_to_neighbours_A": {"Rh": [2.23, 2.25, 2.39, 2.4, 2.59, 2.72], "Ti": [2.29]}, "guest_Voronoi_volume_A3": 12.2, "largest_move_of_the_host_A": 0.67, "guest_Hirshfeld_moment_muB": 0.0, "segregation_energy_eV": -0.77}}, {"form": "in place of Rh, 1.6 Å from the plane (the roomiest site)", "such_places_per_nm2": 3.0, "r²SCAN": {"site_without_the_guest": {"neighbours": "3 Ti at a mean 2.71 Å and 9 Rh at a mean 2.72 Å", "Voronoi_volume_A3": 14.1}, "guest_off_that_site_A": 0.63, "guest_to_neighbours_A": {"Rh": [2.26, 2.26, 2.36, 2.39, 2.62, 2.63], "Ti": [2.32]}, "guest_Voronoi_volume_A3": 12.4, "largest_move_of_the_host_A": 0.73, "guest_Bader_charge_e": -0.58, "guest_Hirshfeld_moment_muB": 0.0, "segregation_energy_eV": -0.35}}, {"form": "in place of Rh, 3.4 Å from the plane (the tightest site)", "such_places_per_nm2": 1.0, "r²SCAN": {"site_without_the_guest": {"neighbours": "12 Rh at a mean 2.69 Å", "Voronoi_volume_A3": 13.7}, "guest_off_that_site_A": 0.47, "guest_to_neighbours_A": {"Rh": [2.3, 2.35, 2.4, 2.43, 2.65, 2.7, 2.71]}, "guest_Voronoi_volume_A3": 13.5, "largest_move_of_the_host_A": 0.45, "guest_Bader_charge_e": -0.4, "guest_Hirshfeld_moment_muB": 0.0, "segregation_energy_eV": -0.35}}], "lowest_form": {"segregation_energy_eV": {"r²SCAN": -1.2, "RPBE": -1.08}, "agreement": "The methods agree on the sign. In r²SCAN and RPBE the interface binds the guest. They span 0.12 eV, or 10% of the largest."}, "cohesion": {"method": "The cell is parted between its two materials by 13 Å of vacuum, with a dipole correction, and relaxed. The change in the work of separation is the guest's energy on the faces less that in its lowest form at the interface (Rice and Wang's measure), so a positive one strengthens it and a negative one embrittles it. This is ideal brittle parting, with no plasticity, and it matters only as far as the guest gathers there. r²SCAN relaxed 5 of the potential's forms on the faces. The two materials stay joined at the cell's second interface.", "lab_check": "This sort missed its lab check, of the sign of a guest's effect on adhesion. With the guest in the lowest form that counted on either face, r²SCAN (in some cases r²SCAN+rVV10) had the right sign in 12 of 13 cases where it lowers a measured adhesion, and in 6 of 11 where it raises one (3 of 11 before we found values on oxides' faces unsound, and stopped counting them). With the guest kept on the wire's face those were 9 of 13 and 9 of 11. Most of the measurements are loose, and a bare face can be far more reactive than a real one.", "doubts": ["Some of these results are doubtful; see the notes after them."], "with_the_guest_on_the_face_of_the_wire": {"form": "added, 1.7 Å beyond the outermost plane of the face of Rh", "r²SCAN": {"guest_to_neighbours_A": {"Rh": [2.24, 2.25, 2.25]}, "largest_move_of_the_host_A": 0.1, "guest_Bader_charge_e": -0.29, "guest_Hirshfeld_moment_muB": 0.0, "change_in_work_function_eV": 0.05, "segregation_energy_eV": -3.51}, "PBEsol": {"guest_Hirshfeld_moment_muB": 0.0}, "RPBE": {"guest_Hirshfeld_moment_muB": 0.0}, "change_in_work_of_separation_eV_per_guest": {"r²SCAN": -2.31, "RPBE": -2.23}}, "with_the_guest_on_the_face_of_the_other_material": {"form": "added, 1.7 Å beyond the outermost plane of the face of Ti", "r²SCAN": {"guest_to_neighbours_A": {"Ti": [2.4, 2.4, 2.4]}, "largest_move_of_the_host_A": 0.07, "guest_Hirshfeld_moment_muB": 0.06, "change_in_work_function_eV": 0.25}, "PBEsol": {"guest_Hirshfeld_moment_muB": 0.03}, "RPBE": {"guest_Hirshfeld_moment_muB": 0.05}}, "notes_on_the_results": {"doubts": ["In r²SCAN, PBEsol and RPBE, on the faces, the cell without the guest is magnetic, and the guest can change its moments.", "The clean Rh parts more easily within itself, so this isn't where the joint would break, and its own atoms may also gain by staying on the other face."]}}, "structure": {"about": "The lowest form at the interface, relaxed in r²SCAN, in Å, from the guest outwards. The interface is normal to z.", "cell": [[10.749, 0.0, 0.0], [-5.375, 9.309, 0.0], [-5.375, 3.103, 22.149]], "atoms": "S 0.00 0.00 0.00; Rh 1.38 0.67 -1.64; Rh -1.41 0.69 -1.62; Ti 0.05 -0.32 2.25; Rh -0.03 -1.69 -1.58; Rh -1.20 2.14 0.70; Rh 2.56 -0.29 0.64; Rh 1.48 2.15 0.70; Rh -1.40 -2.35 0.68; Rh -2.77 -0.05 0.74; Rh 1.24 -2.59 0.68; Rh 0.03 3.02 -1.60; Rh 2.69 -1.73 -1.60; Rh -2.75 -1.67 -1.58; Ti 0.70 2.60 2.82; Ti -2.12 1.80 2.79; Rh -0.01 1.45 -3.81; Ti 3.01 0.48 2.75; Rh 1.33 -0.89 -3.80; Rh -1.37 -0.88 -3.80; Ti -2.80 -1.21 2.81; Ti 2.23 -2.37 2.77; Rh -2.68 2.98 -1.58; Ti -0.76 -3.27 2.74; Rh 2.71 3.00 -1.59; Rh 4.01 0.62 -1.60; Rh -4.08 0.65 -1.58; Rh -1.36 -3.98 -1.58; Rh 1.33 -4.03 -1.59; Rh 0.09 4.47 0.73; Rh -4.03 2.21 0.69; Rh 3.97 -2.57 0.73; Rh -4.06 -2.44 0.75; Rh 2.69 1.45 -3.80; Rh -2.72 1.45 -3.80; Rh -0.02 -3.22 -3.79; Ti 1.25 0.75 4.95; Ti -1.53 0.10 4.97; Rh -2.69 4.43 0.74; Rh 5.27 -0.18 0.72; Ti 0.42 -2.00 4.96; Rh -1.35 3.77 -3.78; Rh 1.35 3.78 -3.78; Rh 4.01 -0.90 -3.78; Rh -4.06 -0.88 -3.77; Ti -1.26 4.74 2.76; Rh -2.70 -3.20 -3.77; Rh 2.67 -3.23 -3.78; Ti -4.86 1.07 2.75; Rh 5.35 -1.69 -1.57; Rh 4.03 -4.02 -1.57; Rh -0.03 -0.09 -5.96; Ti -0.84 3.02 5.09; Ti 5.08 -1.75 2.78; Ti 3.41 -1.31 5.05; Ti -2.43 -2.83 5.07; Rh -5.38 2.97 -1.59; Ti -4.12 3.98 2.79; Rh 1.33 2.24 -5.96; Rh -1.36 2.25 -5.97; Rh 2.67 -0.10 -5.96; Rh -2.71 -0.09 -5.97; Ti 2.11 3.64 5.04; Rh 1.31 -2.43 -5.96; Rh -1.38 -2.43 -5.97; Ti -3.68 2.26 5.08; Rh -4.04 3.76 -3.79; Rh -5.39 1.44 -3.79; Ti -4.46 -0.59 5.04; Rh -6.66 2.12 0.68; Rh -5.40 4.46 0.70; Rh 5.36 -3.22 -3.78; Ti 0.06 -0.46 7.29; Rh 4.03 2.23 -5.98; Rh -4.05 2.23 -5.99; Rh 4.01 -2.42 -5.97; Rh -0.02 -4.76 -5.98; Ti 0.87 2.42 7.33; Ti -2.88 5.14 5.05; Ti -1.97 1.65 7.34; Ti 2.96 0.32 7.33; Ti -2.79 -1.14 7.37; Rh 6.72 -3.99 -1.57; Rh 5.36 -0.11 -5.97; Ti 2.11 -2.52 7.33; Rh 2.67 -4.74 -5.97; Ti -0.73 -3.32 7.37; Ti 5.41 -3.48 5.02; Rh 1.32 0.70 -8.10; Ti -7.06 3.25 2.75; Rh -1.36 0.73 -8.14; Rh -0.06 -1.65 -8.14; Ti -6.53 1.55 5.05; Ti 7.02 -3.96 2.79; Rh -6.72 3.78 -3.79; Rh -0.02 3.06 -8.14; Rh 2.63 -1.64 -8.14; Rh -2.72 -1.62 -8.17; Ti -1.22 4.61 7.38; Ti -5.75 4.39 5.07; Ti -4.89 1.02 7.38; Rh 2.69 3.00 -8.14; Rh 4.04 0.67 -8.14; Ti 5.03 -1.84 7.38; Rh -2.71 3.05 -8.17; Rh -4.03 0.71 -8.17; Rh 1.30 -3.97 -8.17; Rh -1.37 -3.98 -8.17; Rh -8.00 4.54 0.73; Ti -4.06 3.86 7.41; Rh 6.70 -2.42 -5.97; Rh 5.36 -4.73 -5.97; Ti 1.31 0.72 9.58; Ti -1.51 -0.05 9.66; Ti 0.38 -2.19 9.64; Rh 5.34 -1.64 -8.17; Rh 3.99 -3.95 -8.17; Ti -0.74 2.98 9.64; Rh -5.38 3.01 -8.17; Ti 3.39 -1.34 9.66; Ti -2.47 -2.93 9.63; Rh 1.21 -0.80 -10.33; Rh 0.04 1.57 -10.33; Ti -3.49 2.13 9.65; Rh -1.43 -0.75 -10.42; Ti -4.39 -0.73 9.63; Ti -7.01 3.15 7.36; Rh 2.69 1.39 -10.33; Rh -2.64 1.57 -10.46; Rh -0.12 -3.16 -10.46; Rh 8.04 -4.75 -5.97; Rh 3.96 -0.92 -10.42; Rh 2.56 -3.13 -10.46; Ti 0.04 5.82 9.63; Rh 6.71 -3.96 -8.17; Ti -2.88 5.17 9.65; Ti -6.45 1.37 9.64; Rh 5.39 1.41 -10.46; Rh 1.31 -5.49 -10.49; Ti -5.82 4.18 9.65; Rh 5.38 -3.15 -10.46; Rh 6.67 -0.86 -10.46; Rh 4.05 -5.40 -10.46; Ti -9.07 5.26 7.38; Ti -8.69 3.55 9.66; Rh 8.01 -3.13 -10.46; Rh 6.79 -5.47 -10.42; Rh 9.40 -5.59 -10.46"}, "notes_on_the_results": {"doubts": ["A form at the interface that relaxed about 2.1 eV lower isn't counted, since in it the guest had moved into a grain.", "In PBEsol, at the interface, there's no value. Another form or spin state lies over 0.05 eV below r²SCAN's lowest there, in that method."]}, "run_times": ["relaxations with the learned potential PET-MAD, which propose the guest's sites, 3 runs (108 to 148 atoms): 82 to 473 s each on 16 vCPUs (AMD EPYC, Intel Xeon).", "r²SCAN relaxation, 21 runs (108 to 149 atoms): 100 to 1,749 s each on 8 vCPUs (AMD EPYC, Intel Xeon).", "r²SCAN single point, with a search for lower electronic states, in the DFT code, 5 runs (108 to 149 atoms): 33 to 95 s each on one H200.", "r²SCAN single point, with a search for lower electronic states, in the DFT code, 5 runs (108 to 149 atoms): 38 to 63 s each on one H100.", "PBEsol stresses of the perfect crystal, for its lattice, in the DFT code (1 atoms): 6 s on 16 vCPUs (AMD EPYC).", "PBEsol single point, with a search for lower electronic states, in the DFT code, 2 runs (108 atoms): 144 to 395 s each on 8 vCPUs (AMD EPYC).", "RPBE stresses of the perfect crystal, for its lattice, in the DFT code (1 atoms): 5 s on 16 vCPUs (AMD EPYC).", "RPBE single point, with a search for lower electronic states, in the DFT code, 2 runs (108 atoms): 247 to 441 s each on 8 vCPUs (AMD EPYC).", "r²SCAN single point, with a search for lower electronic states, in the DFT code, 4 runs (148 atoms): 1,164 to 3,314 s each on 16 vCPUs (AMD EPYC, Intel Xeon, Intel Xeon Platinum 8375C).", "PBEsol single point, with a search for lower electronic states, in the DFT code, 2 runs (148 atoms): 446 to 2,052 s each on 16 vCPUs (AMD EPYC, Intel Xeon).", "RPBE single point, with a search for lower electronic states, in the DFT code, 2 runs (148 atoms): 854 to 1,702 s each on 16 vCPUs (AMD EPYC, Intel Xeon).", "r²SCAN relaxation (148 atoms): 29 s on one H200.", "r²SCAN relaxation, 5 runs (148 to 149 atoms): 1,543 to 2,491 s each on 16 vCPUs (AMD EPYC, Intel Xeon).", "r²SCAN relaxation (149 atoms): 36 s on one H100.", "PBEsol single point, with a search for lower electronic states, in the DFT code, 4 runs (148 to 149 atoms): 39 to 48 s each on one H100.", "RPBE single point, with a search for lower electronic states, in the DFT code, 4 runs (148 to 149 atoms): 33 to 35 s each on one H100."]}